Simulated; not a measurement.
{"formula": "LaIr2Zn3", "space_group": "P6/mmm", "property": "relaxed structure and formation energy", "method": {"name": "r²SCAN", "program": "our DFT code", "known_error": "On alloys and other crystals with few anions or none in our tests, it missed measured formation enthalpies by 0.05 eV per atom and volumes by 1.5% on average. Its competing phases and elements may have used any of our builds. Put on one zero, their energies agreed within 0.13 meV per atom in nine of ten, but about one magnetic run in fifty ended in another state."}, "notes": ["A learned potential took the relaxation's first steps, and DFT finished it. No distortion of lower symmetry was looked for, except any that an order of spins or orbitals brings, so the crystal may be unstable against one.", "The values with spin–orbit coupling rest on a further run, with no atom moved. All the others leave it out. In our tests on six compounds, our DFT code and VASP differed by 0.01 eV per atom on average in the coupling's effect on the formation energy.", "The hull is built from a list of measured and predicted phases of these elements, in the same method. Most of those were relaxed by a learned potential and then loosely by DFT, which in a few left the potential's cell as it was.", "In our tests the cohesive energies of 22 transition metals missed by 0.4 eV per atom on average, and a compound carries its elements' errors in proportion.", "The states at the Fermi level are averaged over about 0.1 eV.", "A label such as La1 counts that element's sites, in the structure's order.", "The formation energy is relative to double hcp La, fcc Ir and hcp Zn.", "Our list of phases has no other structure of this formula, so none was compared."], "structure": {"cell": {"a": 9.394, "c": 4.169}, "sites": [["La", "1a", 0, 0, 0], ["La", "2d", "1/3", "2/3", 0.5], ["Ir", "6l", 0.1846, 0.3692, 0], ["Zn", "3f", 0.5, 0, 0], ["Zn", "6k", 0.2911, 0, 0.5]], "relaxed_in": "r²SCAN", "before_relaxation": {"source": "a calculated one from the Alexandria database", "space_group": "P6/mmm", "cell": {"a": 9.474, "c": 4.208}, "sites": [["La", "1a", 0, 0, 0], ["La", "2d", "1/3", "2/3", 0.5], ["Ir", "6l", 0.1845, 0.369, 0], ["Zn", "3f", 0.5, 0, 0], ["Zn", "6k", 0.2914, 0, 0.5]]}}, "values": {"formation_energy_eV_per_atom": -0.569, "energy_above_hull_meV_per_atom": 0, "cohesive_energy_eV_per_atom": 4.34, "band_gap_eV": 0.0, "states_at_fermi_level_per_eV_per_atom": 0.39, "unenhanced_sommerfeld_coefficient_mJ_per_K2_per_mol_of_atoms": 0.91, "density_g_per_cm3": 11.25, "volume_Å3_per_atom": 17.7, "magnetic_order": "none", "formation_energy_with_spin_orbit_eV_per_atom": -0.555, "band_gap_with_spin_orbit_eV": 0.0, "states_at_fermi_level_with_spin_orbit_per_eV_per_atom": 0.39, "dimensions_of_bonding": 3, "is_polar": false, "nearest_neighbours_Å": {"Ir–Zn": 2.57, "La–Ir": 3.0}, "neighbours": {"La1": "6 Ir at 3.00 Å and 12 Zn at 3.44 Å", "La2": "6 Ir at 3.19 Å and 12 Zn (6 at 3.35 and 6 at 3.42 Å)", "Ir": "6 Zn (4 at 2.57 and 2 at 2.58 Å), 2 Ir at 3.00 Å and 3 La (1 at 3.00 and 2 at 3.19 Å)", "Zn1": "4 Ir at 2.58 Å, 4 Zn at 2.86 Å and 4 La at 3.42 Å", "Zn2": "4 Ir at 2.57 Å, 4 Zn (2 at 2.73 and 2 at 2.86 Å) and 4 La (2 at 3.35 and 2 at 3.44 Å)"}, "lowest_mixture_of_other_formulas": [{"formula": "LaIr2Zn4", "space_group": "P4_2/mnm", "share_of_atoms": 0.808, "formation_energy_eV_per_atom": -0.477, "structure_is_from": "Alexandria"}, {"formula": "La3Ir7Zn2", "space_group": "R-3m", "share_of_atoms": 0.154, "formation_energy_eV_per_atom": -0.682, "structure_is_from": "Alexandria"}, {"formula": "LaIrZn", "space_group": "Pnma", "share_of_atoms": 0.038, "formation_energy_eV_per_atom": -0.681, "structure_is_by_analogy": true}], "energy_above_that_mixture_meV_per_atom": -53}, "notes_on_the_results": {"notes": ["The relaxed crystal is itself among the listed phases, one from Alexandria.", "No lower state came from starting with parallel spins."]}, "run_times": {"relaxation_and_ground_state": ["The learned potential PET-MAD, first guess at the structure, which DFT may not use (18 atoms): 12 s on 4 vCPUs (Intel Xeon).", "Our DFT code, r²SCAN single point, 5 runs (18 atoms): from 18 s (144 k-points, light settings) to 46 s (324 k-points) on 4 vCPUs (AMD EPYC), summing to 2.6 min.", "Our DFT code, r²SCAN relaxation, 2 runs (18 atoms): 17 s (144 k-points, 6 steps) and 21 s (324 k-points, 4 steps) on 16 vCPUs (AMD EPYC).", "Our DFT code, r²SCAN single point with band energies (18 atoms, 250 k-points, bands at 92 k-points): 18 s on 16 vCPUs (AMD EPYC).", "Our DFT code, r²SCAN single point with density of states (18 atoms, 63 k-points, 504-point k-mesh for the density of states): 19 s on 16 vCPUs (AMD EPYC).", "Our DFT code, r²SCAN+SOC single point with density of states (18 atoms, 63 k-points, 504-point k-mesh for the density of states): 39 s on 16 vCPUs (AMD EPYC).", "Together these used 42 vCPU-minutes."]}}